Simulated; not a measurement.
{"formula": "AlSBr", "space_group": "Pca2_1", "property": "refractive index and optical absorption", "method": {"name": "r²SCAN+rVV10 by independent particles, moved to HSE06's gap, without excitons, local fields, phonons or spin–orbit coupling", "program": "dft", "known_error": "In our tests on 54 crystals with direct gaps over 1.2 eV, it missed the refractive index measured below the gap by 3% on average, while Abbe numbers were about a quarter too high, and absorption near the edge was often only half the measured."}, "notes": ["Local fields would lower the index and the absorption most for light polarised perpendicular to its layers. In our tests on four layered semiconductors, that index less the one within the layers was 0.2 to 0.6 too high, so a large birefringence may be half the real one, and a small one many times too small or of the wrong sign.", "Coordinates of k are in the reciprocal axes of the conventional cell.", "The remaining notes are on the crystal's structure and ground state.", "The gap in r²SCAN+rVV10 is typically 20 to 30% too narrow, by our tests."], "caution": "Some of these results are doubtful; see the notes after them.", "values": {"refractive_index_at_long_wavelengths": 1.96, "electronic_permittivity": 3.82, "refractive_index_at_589_nm": 2.0, "refractive_index_at_589_nm_by_polarisation": {"along a": 1.99, "along b": 2.01, "along c": 2.01}, "birefringence_at_long_wavelengths": 0.022, "birefringence_at_589_nm": 0.026, "abbe_number": 28, "onset_of_direct_absorption_at_1_per_μm_eV": 5.06, "onset_above_band_gap_eV": 0.11, "onset_of_direct_absorption_at_10_per_μm_eV": 5.29, "direct_absorption_at_589_nm_per_μm": 0, "efficiency_of_an_ideal_solar_cell_0.5_μm_thick_by_direct_absorption_percent": 0.0}, "structure": {"cell": {"a": 6.411, "b": 8.178, "c": 6.022}, "sites": [["Al", "4a", 0.0811, 0.1233, 0], ["S", "4a", 0.0811, 0.1095, 0.3804], ["Br", "4a", 0.0554, 0.6397, 0.3839]], "relaxed_in": "r²SCAN+rVV10", "starting_structure": "a calculated one, made by putting other elements into a structure from the Materials Project or the Crystallography Open Database and relaxing it with the learned potential PET-OMat"}, "ground_state": {"method": "r²SCAN+rVV10", "program": "dft", "energy_above_hull_meV_per_atom": 0, "magnetic_order": "none"}, "notes_on_the_results": {"notes": ["Every transition is moved up by 0.64 eV, which makes the least direct gap 5.03 eV, as in HSE06. The band gap in HSE06 is 4.95 eV, and without phonons nothing is absorbed between the two.", "The transition across r²SCAN+rVV10's least direct gap, at a point near k = (0, 0.46, 0.42), is weak: its Kane energy 2|p|²/m is 0.55 eV, as a mean over polarisations (0.00 along a, 1.7 along b and 0.00 along c). The first transition at that point whose mean Kane energy is 1 eV or more lies 1.63 eV higher.", "Some polarisation reaches 1 per μm at 5.03 eV, and at 5.17 eV all of them do, a spread of 0.14 eV. By axis, it is first reached at 5.17 eV along a, 5.03 eV along b and 5.11 eV along c.", "Up to 12 eV, the mean ε₂, smoothed by 0.1 eV, has a peak of 8.1 at 8.0 eV.", "Spin–orbit coupling, which is left out, narrows the least direct gap by 0.13 eV, and may move the onsets by as much.", "The onsets share the error of HSE06's gap. In our tests on crystals other than halides to which it gave 4 to 6 eV, HSE06 missed 14 measured band gaps by 0.4 eV on average, nearly always too narrow, and 28 edges of absorption by as much, either way.", "The remaining notes are on the crystal's structure and ground state.", "The crystal's relaxation moved far from the starting structure."]}, "run_times": {"this_property": ["HSE06 single point with band energies (12 atoms, 3×3×3 k-mesh, bands at 11 k-points): 17 s on 16 vCPUs (AMD EPYC).", "r²SCAN+rVV10 single point with independent-particle optics (12 atoms, 72 k-points, 36-point k-mesh for the optics, 90 bands, k·p interpolation between the k-points): 58 s on 4 vCPUs (Intel Xeon).", "r²SCAN+rVV10 single point with independent-particle optics (12 atoms, 72 k-points, 1 k-point for the optics, 29 empty bands): 34 s on 4 vCPUs (Intel Xeon).", "Together these used 11 vCPU-minutes."]}}